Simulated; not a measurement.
{"formula": "C20H36N4O10", "space_group": "P-1", "property": "electric field gradients and quadrupole couplings", "method": {"name": "r²SCAN+rVV10", "program": "dft", "known_error": "In our tests on 74 crystals, 83 quadrupole couplings of various elements lay typically 10% from the measured ones, and within 25% four times in five, though small ones can be far off."}, "notes": ["The gradients are for atoms at rest. Vzz is the tensor's principal value of largest size. A coupling is the size of eQVzz/h, for the isotope's tabulated quadrupole moment Q (Stone, IAEA, INDC(NDS)-0833, 2021). A site's number counts its element's sites in the structure's order.", "Our tests had no ²H, and no ¹⁴N in a molecule. Where water or a CH₃, NH₃ or NH₄ group turns, a measured coupling is an average, and can be far smaller.", "The remaining notes are on the crystal's structure and ground state.", "The gap in r²SCAN+rVV10 is typically 20 to 30% too narrow, by our tests."], "caution": "Some of these results are doubtful; see the notes after them.", "structure": {"cell": {"a": 4.744, "b": 7.971, "c": 16.291, "alpha": 96.8, "beta": 96.04, "gamma": 107.94}, "sites": [["C", "2i", 0.0657, 0.4412, 0.4732], ["C", "2i", 0.1321, 0.5091, 0.3918], ["C", "2i", 0.1988, 0.6861, 0.134], ["C", "2i", 0.2014, 0.0745, 0.691], ["C", "2i", 0.2358, 0.8836, 0.8836], ["C", "2i", 0.244, 0.9775, 0.7606], ["C", "2i", 0.2755, 0.4052, 0.3358], ["C", "2i", 0.3622, 0.5635, 0.102], ["C", "2i", 0.3784, 0.7938, 0.8361], ["C", "2i", 0.4344, 0.5728, 0.0141], ["H", "2i", -0.036, 0.0547, 0.6731], ["H", "2i", 0.0726, 0.487, 0.6451], ["H", "2i", 0.0396, 0.0826, 0.8556], ["H", "2i", 0.0903, 0.6959, 0.5398], ["H", "2i", 0.1902, 0.8784, 0.9469], ["H", "2i", 0.2001, 0.5736, 0.2365], ["H", "2i", 0.2709, 0.4357, 0.5085], ["H", "2i", 0.2223, 0.4282, 0.1069], ["H", "2i", 0.3159, 0.218, 0.7089], ["H", "2i", 0.2314, 0.5581, 0.9714], ["H", "2i", 0.2846, 0.6475, 0.4049], ["H", "2i", 0.3307, 0.1834, 0.4537], ["H", "2i", 0.2712, 0.9995, 0.483], ["H", "2i", 0.2881, 0.0272, 0.6369], ["H", "2i", 0.4068, 0.2959, 0.9887], ["H", "2i", 0.4768, 0.6927, 0.8475], ["H", "2i", 0.4341, 0.4102, 0.8531], ["H", "2i", 0.4769, 0.8056, 0.7112], ["O", "2i", 0.1233, 0.6728, 0.2084], ["O", "2i", 0.1343, 0.7925, 0.0925], ["O", "2i", 0.3397, 0.1261, 0.5033], ["O", "2i", 0.3123, 0.4483, 0.2639], ["O", "2i", 0.3598, 0.282, 0.3602], ["N", "2i", 0.154, -0.0036, 0.8353], ["N", "2i", 0.3813, 0.8541, 0.7606]], "relaxed_in": "r²SCAN+rVV10", "starting_structure": "a measured one from the Crystallography Open Database"}, "values": {"sites": {"C1": {"Vzz_1e21_V_per_m2": 0.58, "asymmetry": 0.9}, "C2": {"Vzz_1e21_V_per_m2": 0.69, "asymmetry": 0.57}, "C3": {"Vzz_1e21_V_per_m2": 4.08, "asymmetry": 0.63}, "C4": {"Vzz_1e21_V_per_m2": 1.59, "asymmetry": 0.22}, "C5": {"Vzz_1e21_V_per_m2": -2.4, "asymmetry": 0.41}, "C6": {"Vzz_1e21_V_per_m2": -2.04, "asymmetry": 0.31}, "C7": {"Vzz_1e21_V_per_m2": 4.24, "asymmetry": 0.46}, "C8": {"Vzz_1e21_V_per_m2": 0.67, "asymmetry": 0.22}, "C9": {"Vzz_1e21_V_per_m2": -2.55, "asymmetry": 0.28}, "C10": {"Vzz_1e21_V_per_m2": -0.56, "asymmetry": 0.67}, "H1": {"Vzz_1e21_V_per_m2": 2.82, "asymmetry": 0.05, "isotope": "2H", "quadrupole_coupling_size_MHz": 0.195, "highest_NQR_line_MHz": 0.149}, "H2": {"Vzz_1e21_V_per_m2": 2.7, "asymmetry": 0.05, "isotope": "2H", "quadrupole_coupling_size_MHz": 0.187, "highest_NQR_line_MHz": 0.142}, "H3": {"Vzz_1e21_V_per_m2": 2.29, "asymmetry": 0.17, "isotope": "2H", "quadrupole_coupling_size_MHz": 0.158, "highest_NQR_line_MHz": 0.125}, "H4": {"Vzz_1e21_V_per_m2": 2.73, "asymmetry": 0.03, "isotope": "2H", "quadrupole_coupling_size_MHz": 0.189, "highest_NQR_line_MHz": 0.143}, "H5": {"Vzz_1e21_V_per_m2": 2.85, "asymmetry": 0.09, "isotope": "2H", "quadrupole_coupling_size_MHz": 0.197, "highest_NQR_line_MHz": 0.153}, "H6": {"Vzz_1e21_V_per_m2": 0.74, "asymmetry": 0.49, "isotope": "2H", "quadrupole_coupling_size_MHz": 0.051, "highest_NQR_line_MHz": 0.045}, "H7": {"Vzz_1e21_V_per_m2": 2.76, "asymmetry": 0.03, "isotope": "2H", "quadrupole_coupling_size_MHz": 0.191, "highest_NQR_line_MHz": 0.145}, "H8": {"Vzz_1e21_V_per_m2": 2.67, "asymmetry": 0.04, "isotope": "2H", "quadrupole_coupling_size_MHz": 0.184, "highest_NQR_line_MHz": 0.14}, "H9": {"Vzz_1e21_V_per_m2": 2.76, "asymmetry": 0.05, "isotope": "2H", "quadrupole_coupling_size_MHz": 0.19, "highest_NQR_line_MHz": 0.145}, "H10": {"Vzz_1e21_V_per_m2": 2.78, "asymmetry": 0.03, "isotope": "2H", "quadrupole_coupling_size_MHz": 0.192, "highest_NQR_line_MHz": 0.146}, "H11": {"Vzz_1e21_V_per_m2": 2.59, "asymmetry": 0.04, "isotope": "2H", "quadrupole_coupling_size_MHz": 0.179, "highest_NQR_line_MHz": 0.136}, "H12": {"Vzz_1e21_V_per_m2": 3.52, "asymmetry": 0.14, "isotope": "2H", "quadrupole_coupling_size_MHz": 0.243, "highest_NQR_line_MHz": 0.191}, "H13": {"Vzz_1e21_V_per_m2": 4.36, "asymmetry": 0.12, "isotope": "2H", "quadrupole_coupling_size_MHz": 0.301, "highest_NQR_line_MHz": 0.235}, "H14": {"Vzz_1e21_V_per_m2": 2.8, "asymmetry": 0.04, "isotope": "2H", "quadrupole_coupling_size_MHz": 0.194, "highest_NQR_line_MHz": 0.147}, "H15": {"Vzz_1e21_V_per_m2": 2.73, "asymmetry": 0.04, "isotope": "2H", "quadrupole_coupling_size_MHz": 0.189, "highest_NQR_line_MHz": 0.143}, "H16": {"Vzz_1e21_V_per_m2": 3.02, "asymmetry": 0.07, "isotope": "2H", "quadrupole_coupling_size_MHz": 0.209, "highest_NQR_line_MHz": 0.16}, "H17": {"Vzz_1e21_V_per_m2": 2.64, "asymmetry": 0.05, "isotope": "2H", "quadrupole_coupling_size_MHz": 0.182, "highest_NQR_line_MHz": 0.139}, "H18": {"Vzz_1e21_V_per_m2": 1.99, "asymmetry": 0.19, "isotope": "2H", "quadrupole_coupling_size_MHz": 0.137, "highest_NQR_line_MHz": 0.109}, "O1": {"Vzz_1e21_V_per_m2": 11.3, "asymmetry": 0.17, "isotope": "17O", "quadrupole_coupling_size_MHz": 7.02, "highest_NQR_line_MHz": 2.09}, "O2": {"Vzz_1e21_V_per_m2": -13.3, "asymmetry": 0.28, "isotope": "17O", "quadrupole_coupling_size_MHz": 8.2, "highest_NQR_line_MHz": 2.42}, "O3": {"Vzz_1e21_V_per_m2": -14.9, "asymmetry": 0.82, "isotope": "17O", "quadrupole_coupling_size_MHz": 9.21, "highest_NQR_line_MHz": 2.51}, "O4": {"Vzz_1e21_V_per_m2": 10.3, "asymmetry": 0.99, "isotope": "17O", "quadrupole_coupling_size_MHz": 6.39, "highest_NQR_line_MHz": 1.69}, "O5": {"Vzz_1e21_V_per_m2": -11.9, "asymmetry": 0.61, "isotope": "17O", "quadrupole_coupling_size_MHz": 7.38, "highest_NQR_line_MHz": 2.08}, "N1": {"Vzz_1e21_V_per_m2": 3.44, "asymmetry": 0.93, "Vzz_axis": "at 88° to the line to its nearest atom, an H", "isotope": "14N", "quadrupole_coupling_size_MHz": 1.7, "highest_NQR_line_MHz": 1.67}, "N2": {"Vzz_1e21_V_per_m2": 3.21, "asymmetry": 0.72, "Vzz_axis": "at 86° to the line to its nearest atom, an H", "isotope": "14N", "quadrupole_coupling_size_MHz": 1.58, "highest_NQR_line_MHz": 1.48}}}, "ground_state": {"method": "r²SCAN+rVV10", "program": "dft", "energy_above_hull_meV_per_atom": 108, "magnetic_order": "none"}, "notes_on_the_results": {"notes": ["By Löwdin's projections, N1's p orbital along the axis of Vzz holds 1.18 electrons, and the two across it 1.40 each on average; N2's p orbital along the axis of Vzz holds 1.17 electrons, and the two across it 1.39 each on average. These counts move charge from anions to cations, so they compare only between sites with like neighbours, and to about 0.03 electron. In our tests such counts followed large changes of a gradient, but not always those of about 10%.", "Where the asymmetry is near 1, Vzz's sign and axis say little."]}, "run_times": {"this_property": ["r²SCAN+rVV10 single point with electric field gradients (70 atoms, 80 k-points): 27 s on 16 vCPUs (AMD EPYC).", "r²SCAN+rVV10 single point (70 atoms, 80 k-points): 45 s on 16 vCPUs (AMD EPYC).", "Together these used 19 vCPU-minutes."]}}